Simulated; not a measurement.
{"material": "amorphous Si₃₈As₂₉Se₃₃", "family": "infrared chalcogenide glasses", "design": {"base": "As", "second": "Se", "second_percent": 33, "third": "Si", "third_percent": 38, "fourth": null, "fourth_percent": 0}, "nominal_atomic_percent": {"As": 29.0, "Se": 33.0, "Si": 38.0}, "method": "A learned potential (a NEP) cooled 6 melts of about 100 atoms (starting temperature 1200 K) at 0.7 K/ps, under 0.3 GPa, and another, PET-MAD, annealed them. r²SCAN+rVV10 then relaxed each glass's atoms and volume at 0 K. The melts were cooled under a load, which was chosen to bring six trial glasses near their measured densities. So fast a quench leaves more disorder than a real glass has, and the composition may really crystallise or unmix. VASP then calculated the cells in r²SCAN+rVV10 at one k-point, without spin. A learned potential proposes how the ions follow a strain or a field, and directions in which it slides are pinned. That can leave one cell's modulus a fifth too high. The moduli are Voigt's averages, an upper bound. Neighbours are counted within 0.4 Å of the sum of their covalent radii but not across four-membered rings, and their means are over the atoms. The mean bond length averages each kind of bond's median. The formation energy is from the elements' crystals and molecules, with no correction. The electrons' responses are plain r²SCAN's. The spectrum is of independent electrons on a finer mesh, with the empty bands raised by HSE06's shift. Tauc's line is fitted where α is 100,000 to 400,000 per cm. The index is at 1550 nm, from that spectrum alone. The index leaves out the defects' absorption, below the Tauc gap or under 0.25 eV in r²SCAN. A nearly gapless cell's index can be a fifth from the others'.", "check_against_measurements": {"summary": "Against measurements on chalcogenide films and glasses, this method's mean error, and its root-mean-square error in a change, were: density 3% low and 4% (32 cases, and 1 with no value); Young's modulus 14% low and 20% (32 cases); index 7% high and 11% (18 cases); dielectric constant κ 4% high and 24% (8 cases, and 2 with no value); Tauc gap 22% low and 29% (27 cases). Over amorphous materials of all sorts, they were 1% high and 2% for 50 bond lengths, and 1% high and 13% for 53 coordination numbers. Between like materials the Tauc gap did no better than predicting no change. There were too few cases to judge dielectric constant κ. No formation energy or thermal conductivity was compared.", "properties": {"density": {"bar": "met", "least_change_taken_as_resolved": "10%"}, "Young's modulus": {"bar": "missed, with an error in a change of 20%, against a bar of 13% and 44% for predicting no change", "least_change_taken_as_resolved": "22%"}, "refractive index": {"bar": "missed, with an error in a change of 11%, against a bar of 3.5% and 22% for predicting no change", "least_change_taken_as_resolved": "13%"}, "mean bond length": {"bar": "missed, with an error in a change of 2.7% among films, against a bar of 2% and 22% for predicting no change", "least_change_taken_as_resolved": "4%"}, "mean coordination number": {"bar": "missed, with an error in a change of 13% (15% among films), against a bar of 10% and 69% for predicting no change", "least_change_taken_as_resolved": "17%"}}, "failed": {"Tauc gap, between like materials": "an error in a change of 29%, against a bar of 9% and 24% for predicting no change"}}, "remarks": ["Tauc's line is fitted to the cells' mean r²SCAN spectrum of independent electrons, raised by that much, where α is 100,000 to 400,000 cm⁻¹."], "density_g_per_cm3": {"mean": 3.579, "standard_error": 0.047, "cells": 6}, "youngs_modulus_gpa": {"mean": 28.831, "standard_error": 2.173, "cells": 6}, "refractive_index": {"mean": 2.779, "standard_error": 0.027, "cells": 4}, "static_dielectric_constant": {"mean": 9.233, "standard_error": 0.099, "cells": 4}, "tauc_gap_ev": {"mean": 1.666, "standard_error": 0.028, "cells": 4}, "mean_coordination": {"mean": 3.037, "standard_error": 0.007, "cells": 6}, "mean_bond_length_angstrom": {"mean": 2.362, "standard_error": 0.002, "cells": 6}, "formation_energy_ev_per_atom": {"mean": -0.137, "standard_error": 0.005, "cells": 6}, "neighbours": {"As": {"As": {"number": 1.115, "median_distance_angstrom": 2.489}, "Se": {"number": 0.115, "median_distance_angstrom": 2.426}, "Si": {"number": 1.741, "median_distance_angstrom": 2.392}}, "Se": {"As": {"number": 0.101, "median_distance_angstrom": 2.426}, "Si": {"number": 1.894, "median_distance_angstrom": 2.303}}, "Si": {"As": {"number": 1.329, "median_distance_angstrom": 2.392}, "Se": {"number": 1.645, "median_distance_angstrom": 2.303}, "Si": {"number": 1.018, "median_distance_angstrom": 2.358}}}, "spectrum": {"note": "Near and below the gap it includes the defect states that so fast a quench leaves.", "photon_energy_ev": [0.7, 1.2, 1.7, 2.2, 2.7, 3.2, 3.7, 4.2, 4.7], "epsilon_2": [0.001, 0.67, 0.706, 1.765, 3.376, 5.199, 7.347, 9.238, 10.691]}, "notes_on_the_results": {"remarks": ["HSE06's highest filled and lowest empty levels at Γ, which may be a defect's, lie 0.85, 0.89, 1.29, 1.12 eV apart in the cells. It puts the six levels on each side of the gap 0.45 eV further apart, on average, than r²SCAN does.", "The cells' own indices are 2.816, 2.743, 2.835, 2.723, and those cells' mean density is 3.635 g/cm³."]}, "run_times": ["melt and quench on a learned NEP in LAMMPS, and an anneal on PET-MAD-S 1.6, 6 runs (97 to 103 atoms): 1,084 to 1,429 s each on 4 vCPUs (AMD EPYC).", "r²SCAN+rVV10 relaxation in VASP, 6 runs (97 to 103 atoms): 303 to 895 s each on 16 vCPUs (AMD EPYC, Intel Xeon).", "r²SCAN response to a field in VASP, 4 runs (97 to 103 atoms): 875 to 1,511 s each on 16 vCPUs (AMD EPYC, Intel Xeon).", "r²SCAN+rVV10 force constants in VASP, 4 runs (97 to 103 atoms): 335 to 546 s each on 16 vCPUs (AMD EPYC, Intel Xeon).", "r²SCAN+rVV10 elastic constants in VASP, 6 runs (97 to 103 atoms): 577 to 942 s each on 16 vCPUs (AMD EPYC, Intel Xeon).", "HSE06 levels in VASP, 4 runs (97 to 103 atoms): 111 to 134 s each on 16 vCPUs (AMD EPYC, Intel Xeon).", "r²SCAN optical spectrum in VASP, 4 runs (97 to 103 atoms): 290 to 463 s each on 16 vCPUs (AMD EPYC, Intel Xeon)."]}